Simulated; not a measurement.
{"formula": "Zr9Co7In14", "space_group": "Fm-3m", "property": "a calculation that gave no result", "of": {"calculation": "quasi-harmonic phonons", "settings": {"functional": "r2SCAN", "axes": false}}, "method": {"name": "quasi-harmonic phonons, for the crystal as relaxed in r²SCAN", "program": "dft"}, "notes": ["The remaining notes are on the crystal's structure and ground state.", "r²SCAN puts the magnetic metals Cr, Fe and Co too low in energy beside many of their compounds, so one that has been made can seem unstable, most of all where that element is among its competing phases.", "r²SCAN can give a metal moments that are too large, or that the real one lacks, and can choose the wrong order."], "caution": "Some of these results are doubtful; see the notes after them.", "structure": {"cell": {"a": 13.278}, "sites": [["Zr", "4a", 0, 0, 0], ["Zr", "32f", 0.3789, 0.3789, 0.3789], ["Co", "4b", 0.5, 0.5, 0.5], ["Co", "24e", 0.2776, 0, 0], ["In", "8c", 0.25, 0.25, 0.25], ["In", "48h", 0, 0.1707, 0.1707]], "relaxed_in": "r²SCAN", "starting_structure": "a calculated one from the Materials Project"}, "ground_state": {"method": "r²SCAN", "program": "dft", "energy_above_hull_meV_per_atom": 17, "magnetic_order": "ferromagnetic"}, "notes_on_the_results": {"notes": ["The expansion isn't settled, since in at least one of its runs a moment ended 0.5 μB from its value in the relaxed crystal, because either the moments are delicate or that run settled in another magnetic state."]}, "run_times": {"this_calculation": ["The learned potential PET-OMat, relaxation, and quasi-harmonic phonons in supercells (30-atom unit cell): 2.1 min on 4 vCPUs (AMD EPYC).", "r²SCAN single point, 30 runs (spin-polarised): from 18 s (30 atoms, 4×4×4 k-mesh) to 37 min (60 atoms, 24 k-points) on 16 vCPUs, summing to 4.9 h.", "Together these used 79 vCPU-hours."]}}